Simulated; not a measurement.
{"formula": "Cs2CeAs2O6", "space_group": "C2/m", "property": "spin–orbit splittings at the band edges", "method": {"name": "r²SCAN with spin–orbit coupling", "program": "dft", "known_error": "In our tests on 11 semiconductors with no atom heavier than tellurium, r²SCAN's split-off energies were typically 5% under the measured ones (in Carrier and Wei, arXiv:cond-mat/0403409), while its gaps are usually too narrow, and its spin splittings have had only one test against measurement (Sakano et al., arXiv:1205.3005)."}, "notes": ["The bands, and so the gap, were made self-consistent with spin–orbit coupling, with no atom moved.", "The crystal has an inversion, which with time reversal keeps every level twofold, so no band's spins are split.", "Coordinates of k are in the reciprocal axes of the conventional cell.", "The remaining notes are on the crystal's structure and ground state.", "The gap in r²SCAN+rVV10 is typically 20 to 30% too narrow, by our tests."], "values": {"r²SCAN_gap_without_the_coupling_eV": 1.33, "r²SCAN_gap_with_the_coupling_eV": 1.25, "valence_top_at": "zone-boundary point k = (1, 0, −1)", "conduction_bottom_at": "zone-boundary point k = (1, 0, −1)", "valence_spin_splitting_meV": 0, "valence_spin_splitting_coefficient_α_eV_Å": 0, "conduction_spin_splitting_meV": 0, "conduction_spin_splitting_coefficient_α_eV_Å": 0}, "structure": {"cell": {"a": 10.564, "b": 6.07, "c": 8.941, "beta": 127.65}, "sites": [["Cs", "4i", 0.2091, 0, 0.7548], ["Ce", "2a", 0, 0, 0], ["As", "4i", 0.4774, 0, 0.2785], ["O", "4i", 0.269, 0, 0.1614], ["O", "8j", 0.004, 0.2737, 0.8324]], "relaxed_in": "r²SCAN+rVV10", "starting_structure": "a calculated one from the Alexandria database"}, "ground_state": {"method": "r²SCAN+rVV10", "program": "dft", "energy_above_hull_meV_per_atom": 55, "magnetic_order": "none"}, "notes_on_the_results": {"notes": ["Without the coupling, neither edge is a threefold level that lies clear of the other bands, so no split-off energy is given."]}, "run_times": {"this_property": ["r²SCAN single point, 2 runs (11 atoms): 12 s (48 k-points) and 16 s (180 k-points) on 4 vCPUs (Intel Xeon).", "r²SCAN single point with band energies (11 atoms, 48 k-points, bands at 107 k-points): 11 s on 16 vCPUs (Intel Xeon).", "r²SCAN single point with band energies (11 atoms, 48 k-points, bands at 29 k-points): 17 s on 4 vCPUs (Intel Xeon).", "r²SCAN+SOC single point with band energies (11 atoms, 48 k-points, with a search for the band edges over many further k-points): 15 s on 16 vCPUs (Intel Xeon).", "Together these used 9.9 vCPU-minutes."]}}